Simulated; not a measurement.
{"formula": "CaI2", "space_group": "P-3m1", "property": "the gap in a hybrid made for molecules, with unscreened exchange at long range", "method": {"name": "a long-range corrected hybrid, starting from the crystal as relaxed in r²SCAN+rVV10", "program": "dft", "settings": {"hybrid": "LC-wPBE"}, "run_in": "LC-ωPBE", "as_run": ["The DFT code calculated the crystal as relaxed in r²SCAN+rVV10, with no atom moved, in LC-ωPBE, which has no exact exchange at short range and 100% at long range, on PBE."], "in_general": "CAM-B3LYP (Yanai et al., 2004) and LC-ωPBE (Vydrov and Scuseria, 2006) lack a crystal's screening. Spin–orbit coupling and zero-point motion are left out. Allowing for those, in our tests CAM-B3LYP's gaps were 1 to 3 eV too wide in semiconductors and main-group oxides, and LC-ωPBE's 4 to 5, reaching 5 and 7 with partly filled d shells. CAM-B3LYP was within about 1 eV in alkali halides and alkaline-earth fluorides. The DFT code gives the levels and the moments. Our own scripts find the band edges, taking levels between the k-mesh's points from a like hybrid of shorter range.", "caveats": ["Spin–orbit coupling, which is left out, may narrow this gap. In our tests on 207 iodides, pooled over methods from PBE and r²SCAN to hybrids and G₀W₀, it took 0.2 eV off the gap in the median, and up to 0.5."]}, "notes": ["The DFT code calculated the crystal as relaxed in r²SCAN+rVV10, with no atom moved, in LC-ωPBE, which has no exact exchange at short range and 100% at long range, on PBE."], "structure": {"cell": {"a": 4.468, "c": 6.973}, "sites": [["Ca", "1a", 0, 0, 0], ["I", "2d", "1/3", "2/3", 0.2541]], "relaxed_in": "r²SCAN+rVV10", "starting_structure": "a calculated one from the Materials Project"}, "values": {"band_gap_by_LC-ωPBE_in_eV": 9.44}, "notes_on_the_results": {"notes": ["Band gap (LC-ωPBE): 9.44 eV, indirect, from Γ to M. The least direct gap is 9.98 eV, at Γ. Spin–orbit coupling, which is left out, may narrow this gap. In our tests on 207 iodides, pooled over methods from PBE and r²SCAN to hybrids and G₀W₀, it took 0.2 eV off the gap in the median, and up to 0.5. r²SCAN+rVV10's own gap is 3.90 eV, and its least direct gap is 4.68 eV."]}, "run_times": {"this_calculation": ["LC-ωPBE single point (3 atoms, 75 k-points): 8 s on 16 vCPUs (AMD EPYC).", "The DFT code, double-range-separated hybrid single point with band energies (3 atoms, 75 k-points, bands at 4 k-points): 12 s on 16 vCPUs (AMD EPYC).", "Together these used 5.3 vCPU-minutes."]}}